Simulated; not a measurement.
{"formula": "CuPdSbS3", "space_group": "P2_12_12_1", "property": "point defect", "of": {"defect": "Pd vacancy"}, "method": {"name": "r²SCAN supercell at one k-point, searched from several starting structures in PBEsol, corrected for its size, and set against HSE06's band edges", "program": "VASP 6.6.1, with our DFT code for the band edges and the permittivity, and pydefect 0.10.1 for the correction"}, "notes": ["Charges from +2 to −2 were calculated, in a supercell of 96 atoms whose images lie 12.6 Å apart. There, at one mean-value k-point, away from Γ, VASP relaxed 28 defect structures with PBEsol, and then, with r²SCAN, the best at each charge that the defect held. A relaxation stops, often at its first step in the second functional, once it is predicted to gain under 4 meV more in the first or 8 meV in the second, and that gain is counted. One that runs out of steps may have up to 50 meV left. The size correction (after Kumagai and Oba) uses a static permittivity of 20 to 29 by axis.", "At a charge of 0 or above, the vacancy's holes can bond the anions around it in many ways. So further starting structures brought those anions together, or moved one towards the empty site. The most promising new structures, if any, were also relaxed in r²SCAN, and count where it finds them clearly lower. A still lower one isn't ruled out.", "Only the nearest neighbours are listed, so longer bonds may be left out.", "The remaining notes are on the crystal's structure and ground state.", "r²SCAN puts Cu's and Ag's filled d levels too high, so such a compound's gap is typically 0.6 to 1.1 eV too narrow, and can close."], "caution": "Some of these results are doubtful; see the notes after them.", "structure": {"cell": {"a": 5.013, "b": 7.557, "c": 12.714}, "sites": [["Cu", "4a", 0.0266, 0.1184, 0.4361], ["Pd", "4a", 0.0059, 0.6303, 0.7508], ["Sb", "4a", 0.0417, 0.1241, 0.1278], ["S", "4a", 0.2203, 0.1284, 0.9134], ["S", "4a", 0.2284, 0.6295, 0.9161], ["S", "4a", 0.2491, 0.379, 0.7054]], "relaxed_in": "r²SCAN", "starting_structure": "a calculated one from the Open Quantum Materials Database"}, "values": {"host_band_gap_eV": 1.34, "stable_charges": null, "transition_levels": [{"charges": "+2/0", "above_valence_band_eV": null, "below_conduction_band_eV": null}, {"charges": "0/-2", "above_valence_band_eV": null, "below_conduction_band_eV": null}], "formation_energy_with_fermi_level_at_valence_band_top_eV": {"+2": 1.42, "0": null, "-2": 2.39}, "formation_energy_with_fermi_level_in_mid_gap_eV": null, "growth_for_these_energies": {"favours_the_defect": "most", "chemical_potentials_from_elements_at_0_K_eV": {"Pd": -1.06}, "in_equilibrium_with": ["elemental S", "solid Cu₉Sb₄S₁₂ (structure by analogy)", "solid Sb₂S₃ from the Materials Project"]}, "opposite_growth": {"chemical_potentials_from_elements_at_0_K_eV": {"Pd": -0.46}, "in_equilibrium_with": ["solid PdS from the Materials Project", "solid Cu₉Sb₄S₁₂ (structure by analogy)", "solid Pd₈Sb₃ from the Materials Project"], "adds_to_formation_energy_eV": 0.61}}, "ground_state": {"method": "r²SCAN", "program": "our DFT code", "energy_above_hull_meV_per_atom": 0, "magnetic_order": "none"}, "notes_on_the_results": {"notes": ["Aligned by the mean electrostatic potential, HSE06's valence-band top lies 0.50 eV below r²SCAN's, and its conduction-band bottom 0.15 eV above r²SCAN's, whose gap is 0.70 eV with the supercell's settings. These values leave out spin–orbit coupling, which narrows the ground state's gap by 0.03 eV. Unless it is said below, a deep level stays put while those edges move, so its depth changes by that edge's shift.", "It isn't clear whether one of its orbitals shifts with a band edge from r²SCAN to HSE06, which leaves its acceptor level (between 0.07 and 0.44 eV above the valence-band top) unsettled.", "At a charge of −2, its 4 nearest S (at first 2.33 to 2.38 Å away) move by under 0.05 Å on average. At a charge of 0, its 4 nearest S (at first 2.33 to 2.38 Å away) move by up to 0.2 Å outwards and 0.6 Å inwards, and two S have formed a bond of 2.21 Å. At a charge of +2, one S atom nearby moves 2.7 Å, into the empty site, and then has 2 S at 2.08 to 2.15 Å.", "This method gives each carrier all of its band edge's move from r²SCAN to HSE06, or none of it, though a carrier may really take a part. Carriers in a wide orbital are given all of it, which raises the calculated state by 0.5 eV at a charge of +1 and 0.5 eV at −1, and may be too much. So the energy at a charge of +1 or −1 turns on that, and isn't settled. That leaves the list of stable charges and the levels (+2/0) and (0/−2) unsettled.", "At a charge of −1 the search for a trapped hole found one that is bound, but only 15% of it lies on its leading atom.", "With the Fermi level at the valence-band top, Cu on Pd's site and a distant vacancy of Cu together seem to cost less, so there this vacancy may turn into such a pair.", "With the Fermi level near enough to the conduction-band bottom its energy is below zero, so it would form until it had pushed the Fermi level back.", "Separate calculations, on this crystal or similar ones, suggest that, at a charge of 0 or −1, the vacancy may have a lower structure than this search found, in which an atom of another element has left its own site for the empty one. So the values that this is estimated to change most aren't given, and others may be off by some tenths of an eV. The other values and notes are for the structures that were found, which may persist behind a barrier that wasn't calculated."], "on_the_method": {"known_error": "This sort of defect wasn't checked systematically, but donors' levels deeper than 0.1 eV were 0.4 eV from measured ones on average, and anion vacancies' 0.6 eV; formation energies were 0.5 eV off for Schottky and Frenkel pairs, nearly all in halides, and a like calculation of neutral oxygen vacancies was 0.8 eV off."}}, "run_times": {"this_property": ["Our DFT code, r²SCAN single point (24 atoms, 24 k-points): 25 s on 4 vCPUs (Intel Xeon 6975P-C).", "Our DFT code, HSE06 single point with band energies (24 atoms, 54 k-points, bands at 3 k-points): 5.2 min on 32 vCPUs (Intel Xeon).", "Our DFT code, r²SCAN single point with band energies (24 atoms, 48 k-points, bands at 4 k-points): 47 s on 4 vCPUs (Intel Xeon).", "Our DFT code, r²SCAN DFPT Γ-point phonons, permittivity and Born charges with their ground state (24 atoms, 96 k-points, further k-points of its own for the field's response): 9.1 min on 16 vCPUs (Intel Xeon).", "pydefect, finite-size charge corrections, 31 runs: 2 to 4 s each on 4 vCPUs, summing to 77 s.", "Its runs, timed or not, include those on the perfect crystal, and any on an element, but not those behind its hull of competing phases."]}}